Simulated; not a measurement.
{"formula": "SrIr2O6", "space_group": "P-31m", "property": "a calculation that gave no result", "of": {"calculation": "the phonons' Boltzmann equation", "settings": {"functional": "r2SCAN", "temperature": 300, "grain": 100}}, "method": {"name": "the phonons' Boltzmann equation, for the crystal as relaxed in r²SCAN", "program": "dft"}, "notes": ["The remaining notes are on the crystal's structure and ground state.", "The ground state's two gaps alone don't show whether spin–orbit coupling has inverted the bands.", "With spin–orbit coupling a gap in r²SCAN is usually too narrow, unless the bands are inverted, so it needn't be nearer the real one than the gap without.", "The magnetic orders were compared without spin–orbit coupling, which is strong on Ir, and can change which is lowest.", "r²SCAN can choose the wrong magnetic order, or give one to a crystal that really has none."], "caution": "The crystal's structure or ground state is in some doubt; see the notes after the results.", "structure": {"cell": {"a": 5.247, "c": 5.304}, "sites": [["Sr", "1a", 0, 0, 0], ["Ir", "2d", "1/3", "2/3", 0.5], ["O", "6k", 0.3707, 0, 0.3025]], "relaxed_in": "r²SCAN", "starting_structure": "a calculated one, made by putting other elements into a structure from the Materials Project or the Crystallography Open Database and relaxing it with the learned potential PET-OMat"}, "ground_state": {"method": "r²SCAN", "program": "dft", "energy_above_hull_meV_per_atom": 13, "magnetic_order": "antiferromagnetic", "kind_of_order_is_decided_in_this_method": false}, "notes_on_the_results": {"notes": ["The conductivity isn't settled, since in 2 of the first 2 pairs of displaced supercells the electrons settled with other magnetic moments than the crystal's at rest.", "The remaining notes are on the crystal's structure and ground state.", "The magnetic order is undecided, since the states that were compared may fill their orbitals differently.", "In its magnetic order, a distortion strains the crystal by up to 1.7% and shifts atoms by up to 0.04 Å, which is averaged out in the structure that is given.", "Without a U, the gap in r²SCAN of a compound with moments on an open d shell can be several times too narrow.", "By the formula's charges, its Ir has four 5d electrons, and in an octahedron spin–orbit coupling usually leaves such an ion with no moment (J = 0). So the real crystal may well have no moments on Ir, and no order of them. In our tests K₂OsBr₆ and Ba₂YIrO₆ kept their moments even with the coupling, though both are really non-magnetic (Warzanowski et al., doi:10.1103/PhysRevB.108.125120, 2023; and Hammerath et al., arXiv:1707.06027, 2017)."]}, "run_times": {"this_calculation": ["Drawing of randomly displaced supercells: 1 s on 4 vCPUs (AMD EPYC).", "r²SCAN single point, 4 runs (spin-polarised): from 88 s (54 atoms, 36 k-points) to 2.9 min (90 atoms, 18 k-points) on 16 vCPUs (AMD EPYC), summing to 9.0 min.", "Together these used 2.4 vCPU-hours."]}}